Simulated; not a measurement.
{"series": "S on the dangling bonds in a stack of SiO₂ on strained Si₀.₅Ge₀.₅(001)", "what_changes": "the site", "about": "These values are gathered from the members' own records, and the series may have further members that aren't given here. A pair of members is compared in the methods that have both. The methods disagree on it if two put it in opposite orders, each by more than any stated margin, and it's otherwise too close to tell if one is within that margin. Signs are counted likewise. A percentage is null where the mean size is within the margin. Agreement between methods doesn't show that they're right.", "quantities": [{"quantity": "the binding energy against the free atoms or radicals, in eV, with the Fermi level at mid-gap in Si₀.₅Ge₀.₅", "methods_and_checks": ["Plane-wave PAW DFT, with waves that fade out about a cutoff of 510 eV and end at 561, the one k-point (¼, ¼, ¼) and 0.01 eV of Gaussian smearing. The meta-GGA r²SCAN and the screened hybrid HSE06 each relaxed all the atoms, at a fixed lattice. The learned potential PET-MAD proposed the forms. Each defect is in its lowest held charge, and a group such as OH is whole unless a note says otherwise. A layer's band edges are calculated apart, in the same functional on a k-mesh, and lined up by the potential at its inner atoms. They are the bulk material's, and lack a thin layer's confinement, though a monolayer's are those of the lone sheet. A crystal's have r²SCAN's shift from spin–orbit coupling, which nothing else has, and a glass's lie in the tails of its bands. Against 10 measured activation energies of H₂'s reaction with dangling bonds and of the H's loss, with zero-point terms, HSE06 was 0.35 eV off on average (16% of their size). That missed our marks, but beat predicting no change between like cases. The others' mean misses were: HISS 0.36 eV (17%), r²SCAN 0.39 eV (18%). At the Si and Ge of a channel, its barriers counted from H₂ in the gas were on average 0.33 eV too low (21%), and its energies to free an H atom 0.48 eV too high (18%). Some of the measured barriers count from H₂ dissolved in the oxide, which could move that first error by 0.1 eV (6%) either way. Those are all in Si, SiGe, SiC or SiO₂, and no other material's, passivant's or step's energy was checked. r²SCAN's anharmonic X–H stretches were on average 2.6% from 12 measured ones, some of them on free surfaces. That failed our check, as it did no better between like cases than predicting no change. Against 10 measured levels of dangling bonds at Si and SiC under SiO₂, HSE06 was 0.58 eV off on average (28% of the gap). That failed our check, as it did no better between like cases than predicting no change. On Si its +1/0 levels were on average 0.31 eV too low (28%), and its 0/−1 levels 0.13 eV too high (12%). On SiC those of a C adatom over a second-layer C, which may not be the measured centre, were 2.01 eV too high (62%). Against 46 measured levels of main-group defects in bulk crystals, placed in the middle of such stacks' channels, HSE06 gave a value for 43, and was 0.13 eV off on average (7% of the gap). That missed our marks, but beat predicting no change between like cases. Against 24 measured levels of transition metals placed likewise, HSE06 was 0.18 eV off on average (13% of the gap). That passed our check. Against 9 measured levels in insulators, which are less surely assigned, HSE06 gave a value for 7, and was 0.54 eV off on average (8% of the insulator's calculated gap), mostly too low. That missed our marks, but beat predicting no change between like cases. Against 36 measured valence offsets at insulators, HSE06 was 0.73 eV off on average (36% of their size), mostly too low. That missed our marks, but beat predicting no change between like cases. HSE06's isotropic hyperfine couplings were a median of 22% from 9 measured ones. That missed our marks, but beat predicting no change between like cases. For SiO₂ on strained Si₀.₅Ge₀.₅(001), the HSE06 barrier for electrons from Si₀.₅Ge₀.₅ into amorphous SiO₂, as a mean over its interfaces, is 0.70 eV (23%) under one laboratory's measurement. On SiO₂ on strained Si₀.₅Ge₀.₅(001): The disorder of so small a cell leaves a built-in field of about 0.5 V/nm in the film, in HSE06, which shifts its levels with depth."], "members": [{"member": "a dangling bond on Si, backed by three O, at H113, 3.2 Å into the amorphous SiO₂ from interface 2, strained Si₀.₅Ge₀.₅(001) under SiO₂", "note": "At mid-gap HSE06 has the charge 0 when bare, and −1 with the passivant. The stack was built round an H atom at this site, so a larger passivant may have less room than one that was there as the insulator grew.", "HSE06": 4.39, "HISS": 4.27, "r²SCAN": 4.65}, {"member": "a dangling bond on Si, backed by two Si and one Ge, at H110, 0.8 Å into the Si₀.₅Ge₀.₅ from interface 2, strained Si₀.₅Ge₀.₅(001) under SiO₂", "note": "At mid-gap HSE06 has the charge 0 when bare, and +1 with the passivant. The stack was built round an H atom at this site, so a larger passivant may have less room than one that was there as the insulator grew. In HSE06 the passivant isn't only a cap, as it also bonds to other atoms: in charge +1, Si8; in charge −1, Si128. Such a charge's energies aren't those of one bond. With the passivant: In HSE06's charge +1 every held start rebonded, so that the defect left the site at which it was made, or spread into the glass. A level to a charge that stayed includes that rearrangement, which needn't be undone when the carrier returns. With the passivant: In r²SCAN charge 0 lies 0.84 eV lower, by its relaxation alone, once the defect has moved to a site nearby, which isn't counted here.", "HSE06": 3.41, "HISS": 3.48, "r²SCAN": 3.48}], "agreement": {"margin": 0.05, "all methods": {"on_each_member's_sign": {"agree": 2, "disagree": 0}, "on_each_pair's_order": {"agree": 1, "disagree": 0}}, "HISS against HSE06": {"on_each_member's_sign": {"agree": 2, "disagree": 0}, "on_each_pair's_order": {"agree": 1, "disagree": 0}, "mean_difference": -0.025, "mean_absolute_difference_as_percent_of_the_mean_size": 2.4, "mean_absolute_difference_in_changes_between_members_as_percent_of_their_mean_size": 19.4}, "r²SCAN against HSE06": {"on_each_member's_sign": {"agree": 2, "disagree": 0}, "on_each_pair's_order": {"agree": 1, "disagree": 0}, "mean_difference": 0.165, "mean_absolute_difference_as_percent_of_the_mean_size": 4.2, "mean_absolute_difference_in_changes_between_members_as_percent_of_their_mean_size": 19.4}}}, {"quantity": "the energy that passivation takes up, in eV, with atoms exchanged with their elements and the Fermi level at mid-gap in Si₀.₅Ge₀.₅", "methods_and_checks": ["Plane-wave PAW DFT, with waves that fade out about a cutoff of 510 eV and end at 561, the one k-point (¼, ¼, ¼) and 0.01 eV of Gaussian smearing. The meta-GGA r²SCAN and the screened hybrid HSE06 each relaxed all the atoms, at a fixed lattice. The learned potential PET-MAD proposed the forms. Each defect is in its lowest held charge, and a group such as OH is whole unless a note says otherwise. A layer's band edges are calculated apart, in the same functional on a k-mesh, and lined up by the potential at its inner atoms. They are the bulk material's, and lack a thin layer's confinement, though a monolayer's are those of the lone sheet. A crystal's have r²SCAN's shift from spin–orbit coupling, which nothing else has, and a glass's lie in the tails of its bands. Against 10 measured activation energies of H₂'s reaction with dangling bonds and of the H's loss, with zero-point terms, HSE06 was 0.35 eV off on average (16% of their size). That missed our marks, but beat predicting no change between like cases. The others' mean misses were: HISS 0.36 eV (17%), r²SCAN 0.39 eV (18%). At the Si and Ge of a channel, its barriers counted from H₂ in the gas were on average 0.33 eV too low (21%), and its energies to free an H atom 0.48 eV too high (18%). Some of the measured barriers count from H₂ dissolved in the oxide, which could move that first error by 0.1 eV (6%) either way. Those are all in Si, SiGe, SiC or SiO₂, and no other material's, passivant's or step's energy was checked. r²SCAN's anharmonic X–H stretches were on average 2.6% from 12 measured ones, some of them on free surfaces. That failed our check, as it did no better between like cases than predicting no change. Against 10 measured levels of dangling bonds at Si and SiC under SiO₂, HSE06 was 0.58 eV off on average (28% of the gap). That failed our check, as it did no better between like cases than predicting no change. On Si its +1/0 levels were on average 0.31 eV too low (28%), and its 0/−1 levels 0.13 eV too high (12%). On SiC those of a C adatom over a second-layer C, which may not be the measured centre, were 2.01 eV too high (62%). Against 46 measured levels of main-group defects in bulk crystals, placed in the middle of such stacks' channels, HSE06 gave a value for 43, and was 0.13 eV off on average (7% of the gap). That missed our marks, but beat predicting no change between like cases. Against 24 measured levels of transition metals placed likewise, HSE06 was 0.18 eV off on average (13% of the gap). That passed our check. Against 9 measured levels in insulators, which are less surely assigned, HSE06 gave a value for 7, and was 0.54 eV off on average (8% of the insulator's calculated gap), mostly too low. That missed our marks, but beat predicting no change between like cases. Against 36 measured valence offsets at insulators, HSE06 was 0.73 eV off on average (36% of their size), mostly too low. That missed our marks, but beat predicting no change between like cases. HSE06's isotropic hyperfine couplings were a median of 22% from 9 measured ones. That missed our marks, but beat predicting no change between like cases. For SiO₂ on strained Si₀.₅Ge₀.₅(001), the HSE06 barrier for electrons from Si₀.₅Ge₀.₅ into amorphous SiO₂, as a mean over its interfaces, is 0.70 eV (23%) under one laboratory's measurement. On SiO₂ on strained Si₀.₅Ge₀.₅(001): The disorder of so small a cell leaves a built-in field of about 0.5 V/nm in the film, in HSE06, which shifts its levels with depth."], "members": [{"member": "a dangling bond on Si, backed by three O, at H113, 3.2 Å into the amorphous SiO₂ from interface 2, strained Si₀.₅Ge₀.₅(001) under SiO₂", "note": "At mid-gap HSE06 has the charge 0 when bare, and −1 with the passivant. The stack was built round an H atom at this site, so a larger passivant may have less room than one that was there as the insulator grew.", "HSE06": -1.55, "HISS": -1.57, "r²SCAN": -1.7}, {"member": "a dangling bond on Si, backed by two Si and one Ge, at H110, 0.8 Å into the Si₀.₅Ge₀.₅ from interface 2, strained Si₀.₅Ge₀.₅(001) under SiO₂", "note": "At mid-gap HSE06 has the charge 0 when bare, and +1 with the passivant. The stack was built round an H atom at this site, so a larger passivant may have less room than one that was there as the insulator grew. In HSE06 the passivant isn't only a cap, as it also bonds to other atoms: in charge +1, Si8; in charge −1, Si128. Such a charge's energies aren't those of one bond. With the passivant: In HSE06's charge +1 every held start rebonded, so that the defect left the site at which it was made, or spread into the glass. A level to a charge that stayed includes that rearrangement, which needn't be undone when the carrier returns. With the passivant: In r²SCAN charge 0 lies 0.84 eV lower, by its relaxation alone, once the defect has moved to a site nearby, which isn't counted here.", "HSE06": -0.56, "HISS": -0.79, "r²SCAN": -0.53}], "agreement": {"margin": 0.05, "all methods": {"on_each_member's_sign": {"agree": 2, "disagree": 0}, "on_each_pair's_order": {"agree": 1, "disagree": 0}}, "HISS against HSE06": {"on_each_member's_sign": {"agree": 2, "disagree": 0}, "on_each_pair's_order": {"agree": 1, "disagree": 0}, "mean_difference": -0.125, "mean_absolute_difference_as_percent_of_the_mean_size": 11.8, "mean_absolute_difference_in_changes_between_members_as_percent_of_their_mean_size": 21.2}, "r²SCAN against HSE06": {"on_each_member's_sign": {"agree": 2, "disagree": 0}, "on_each_pair's_order": {"agree": 1, "disagree": 0}, "mean_difference": -0.06, "mean_absolute_difference_as_percent_of_the_mean_size": 8.5, "mean_absolute_difference_in_changes_between_members_as_percent_of_their_mean_size": 18.2}}}, {"quantity": "the level 0/−1 with the passivant, in eV over the valence edge of Si₀.₅Ge₀.₅", "methods_and_checks": ["Plane-wave PAW DFT, with waves that fade out about a cutoff of 510 eV and end at 561, the one k-point (¼, ¼, ¼) and 0.01 eV of Gaussian smearing. The meta-GGA r²SCAN and the screened hybrid HSE06 each relaxed all the atoms, at a fixed lattice. The learned potential PET-MAD proposed the forms. Each defect is in its lowest held charge, and a group such as OH is whole unless a note says otherwise. A layer's band edges are calculated apart, in the same functional on a k-mesh, and lined up by the potential at its inner atoms. They are the bulk material's, and lack a thin layer's confinement, though a monolayer's are those of the lone sheet. A crystal's have r²SCAN's shift from spin–orbit coupling, which nothing else has, and a glass's lie in the tails of its bands. Against 10 measured activation energies of H₂'s reaction with dangling bonds and of the H's loss, with zero-point terms, HSE06 was 0.35 eV off on average (16% of their size). That missed our marks, but beat predicting no change between like cases. The others' mean misses were: HISS 0.36 eV (17%), r²SCAN 0.39 eV (18%). At the Si and Ge of a channel, its barriers counted from H₂ in the gas were on average 0.33 eV too low (21%), and its energies to free an H atom 0.48 eV too high (18%). Some of the measured barriers count from H₂ dissolved in the oxide, which could move that first error by 0.1 eV (6%) either way. Those are all in Si, SiGe, SiC or SiO₂, and no other material's, passivant's or step's energy was checked. r²SCAN's anharmonic X–H stretches were on average 2.6% from 12 measured ones, some of them on free surfaces. That failed our check, as it did no better between like cases than predicting no change. Against 10 measured levels of dangling bonds at Si and SiC under SiO₂, HSE06 was 0.58 eV off on average (28% of the gap). That failed our check, as it did no better between like cases than predicting no change. On Si its +1/0 levels were on average 0.31 eV too low (28%), and its 0/−1 levels 0.13 eV too high (12%). On SiC those of a C adatom over a second-layer C, which may not be the measured centre, were 2.01 eV too high (62%). Against 46 measured levels of main-group defects in bulk crystals, placed in the middle of such stacks' channels, HSE06 gave a value for 43, and was 0.13 eV off on average (7% of the gap). That missed our marks, but beat predicting no change between like cases. Against 24 measured levels of transition metals placed likewise, HSE06 was 0.18 eV off on average (13% of the gap). That passed our check. Against 9 measured levels in insulators, which are less surely assigned, HSE06 gave a value for 7, and was 0.54 eV off on average (8% of the insulator's calculated gap), mostly too low. That missed our marks, but beat predicting no change between like cases. Against 36 measured valence offsets at insulators, HSE06 was 0.73 eV off on average (36% of their size), mostly too low. That missed our marks, but beat predicting no change between like cases. HSE06's isotropic hyperfine couplings were a median of 22% from 9 measured ones. That missed our marks, but beat predicting no change between like cases. For SiO₂ on strained Si₀.₅Ge₀.₅(001), the HSE06 barrier for electrons from Si₀.₅Ge₀.₅ into amorphous SiO₂, as a mean over its interfaces, is 0.70 eV (23%) under one laboratory's measurement. On SiO₂ on strained Si₀.₅Ge₀.₅(001): The disorder of so small a cell leaves a built-in field of about 0.5 V/nm in the film, in HSE06, which shifts its levels with depth."], "members": [{"member": "a dangling bond on Si, backed by three O, at H113, 3.2 Å into the amorphous SiO₂ from interface 2, strained Si₀.₅Ge₀.₅(001) under SiO₂", "note": "The stack was built round an H atom at this site, so a larger passivant may have less room than one that was there as the insulator grew.", "HSE06": -0.27, "HISS": -0.01, "TASK": -0.74, "r²SCAN": -0.36}, {"member": "a dangling bond on Si, backed by two Si and one Ge, at H110, 0.8 Å into the Si₀.₅Ge₀.₅ from interface 2, strained Si₀.₅Ge₀.₅(001) under SiO₂", "note": "In HSE06 these two charges are never the lowest together. The stack was built round an H atom at this site, so a larger passivant may have less room than one that was there as the insulator grew. In HSE06 the passivant isn't only a cap, as it also bonds to other atoms: in charge +1, Si8; in charge −1, Si128. Such a charge's energies aren't those of one bond. With the passivant: In HSE06's charge +1 every held start rebonded, so that the defect left the site at which it was made, or spread into the glass. A level to a charge that stayed includes that rearrangement, which needn't be undone when the carrier returns. With the passivant: In r²SCAN charge 0 lies 0.84 eV lower, by its relaxation alone, once the defect has moved to a site nearby, which isn't counted here.", "HSE06": -0.14, "HISS": 0.01, "TASK": -0.19, "r²SCAN": -0.16}], "agreement": {"margin": 0.05, "HISS against HSE06": {"on_each_member's_sign": {"agree": 0, "disagree": 0, "too_close_to_tell": 2}, "on_each_pair's_order": {"agree": 0, "disagree": 0, "too_close_to_tell": 1}, "mean_difference": 0.205, "mean_absolute_difference_as_percent_of_the_mean_size": 100.0, "mean_absolute_difference_in_changes_between_members_as_percent_of_their_mean_size": 84.6}, "TASK against HSE06": {"on_each_member's_sign": {"agree": 2, "disagree": 0}, "on_each_pair's_order": {"agree": 1, "disagree": 0}, "mean_difference": -0.26, "mean_absolute_difference_as_percent_of_the_mean_size": 126.8, "mean_absolute_difference_in_changes_between_members_as_percent_of_their_mean_size": 323.1}, "r²SCAN against HSE06": {"on_each_member's_sign": {"agree": 2, "disagree": 0}, "on_each_pair's_order": {"agree": 1, "disagree": 0}, "mean_difference": -0.055, "mean_absolute_difference_as_percent_of_the_mean_size": 26.8, "mean_absolute_difference_in_changes_between_members_as_percent_of_their_mean_size": 53.8}}}]}